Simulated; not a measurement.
{"film": "amorphous As₂Se₃", "guest": "Au", "method": "Plane-wave PAW DFT in our DFT code, at Γ, in fixed periodic cells with one added atom of the guest. Many starts were proposed by a learned potential, and r²SCAN found every structure here, with a cutoff of 330 eV, coarse grids and a held total spin. Energies are single points at those structures, with a free spin and the program's search for lower electronic states, in r²SCAN, r²SCAN+rVV10 and PBEsol at 570 eV, and in HSE06 and DD-PBE0 at 510 eV. (The cutoffs are smooth, and the program's warnings quote their upper ends, 10% higher.) Another method may prefer another site, spin or path than r²SCAN's. DD-PBE0 is PBE0 with 1/ε∞ of exact exchange, here 0.13. A full shell with a wide gap was tested for a magnetic state only in r²SCAN. There is no spin–orbit coupling, and no thermal or zero-point term. A cell's highest filled and lowest empty Kohn–Sham levels are given where they lie at the guest, shifted for its images, which can put them outside the gap.", "cells": "The film is modelled by 6 periodic cells, with no surface, which were chosen from 10 for a low energy and a wide gap. First a learned NEP potential quenched them from the melt at a median rate of about 0.5 K/ps under 0.3 GPa, and the learned PET-MAD-S 1.6 annealed those. r²SCAN, in an earlier build of our DFT code, then aged each by keeping whichever of over 100 local disturbances lowered it, and r²SCAN+rVV10 relaxed it to zero stress. This record uses 2 of them.", "check_against_measurements": "We found no measured energy of solution or charge level to check these against. The charges missed their comparison: cells with Cu, Ag or Au are stablest at −1 at mid-gap, while tracers of all three drift as about +1 in the real glass. In HSE06, +1 lies under 0.1 eV higher (4% of the gap or less). The guest's Bader charge is nearly the same at both, so the glass holds the two further electrons. Ten ions' bonds in silica, two silicate glasses and As₂Se₃ were a mean of 3.7% from those in X-ray absorption, and mostly too long, which missed our mark of 3%. The measured ions have compensating charges nearby, which these lack, and six are in a glass of another composition.", "known_errors": "Cells scatter by a median 0.14 eV, and in 10 trials another seed's first search moved the stablest energy by a mean of 0.15 eV (each about 6% of a typical one), and at worst by 0.65 eV. In cells four times as large, 9 energies at charge +1 moved by a mean of 0.02 eV (about 1%), 16 at +2 by 0.10 eV (2%), and 10 at higher charges by 0.25 eV (5%), and at worst by 0.53 eV. About a tenth of charged sites have a potential that is centred away from the guest, and can be further off. VASP's r²SCAN, at the same structures, differed from 21 energies of solution by a mean of 0.04 eV (1.5%). A search twice as hard found a site over 0.1 eV lower for 16 of 81 charges, and ended that much higher for 3. Real films have rarer and deeper sites, and other defects, than a few small cells do, and their density may differ.", "film_alone": {"atoms_in_a_cell": {"As": 42, "Se": 63}, "density_g_per_cm3": 4.47, "r²SCAN_permittivity_at_Γ_as_a_median_of_three_cells": {"static": 10.57, "optical": 7.47}, "gap_at_Γ_eV": {"r²SCAN": 1.52, "r²SCAN+rVV10": 1.5, "PBEsol": 1.23, "HSE06": 2.0, "DD-PBE0": 2.0}, "flaws_summed_over_these_cells": {"As with 4 bonds": 1, "Se with 3 bonds": 2, "Se with 1 bonds": 1}}, "definitions": "An energy of solution is that of moving one atom from its own crystal (fcc Au, relaxed in each semilocal method on a dense mesh), or from the vacuum, to the lowest site found in a cell. Any electrons go to or from the middle of that method's gap. A real contact sets another Fermi level, and each eV higher adds the charge × 1 eV, so a negative energy needn't mean that the metal dissolves. A charge is the whole cell's, and needn't be the guest's oxidation state. Its images are corrected by Kumagai and Oba's scheme. Charges from −1 to +3 were tried. A learned potential relaxed over 100 starts in a cell, in its voids and its bonds, and at each charge r²SCAN relaxed the lowest few and some others. The guest replaces no atom, so a slow reaction with the film could end lower. A charge has values only if r²SCAN leaves no loose electron, hole or spin in the film in at least half of the cells, though the film's own bonds may take up or give a pair of electrons. A level under 0 or over the gap lies in a band. Two of the film's atoms count as bonded up to 0.33 Å over their covalent radii's sum, unless both are Si, Ge, B or P and they share two or more N, O or C neighbours. A bond is listed as broken or made only if their distance also changes by over 0.5 Å, and a metal's contacts with metals, Si or Ge aren't listed.", "stablest_charge_at_mid-gap": {"r²SCAN": "−1", "r²SCAN+rVV10": "−1", "PBEsol": "−1", "HSE06": "−1", "DD-PBE0": "−1"}, "its_mean_energy_of_solution_eV": {"from_its_crystal": {"r²SCAN": 0.05, "r²SCAN+rVV10": 0.04, "PBEsol": 0.1}, "from_the_free_atom": {"r²SCAN": -3.37, "r²SCAN+rVV10": -3.78, "PBEsol": -3.63, "HSE06": -2.8, "DD-PBE0": -2.87}}, "references'_moments_μB": {"the_free_atom": 1.0}, "mean_charge_levels_over_the_valence_edge_eV": {"r²SCAN": {"+3/+1": -0.15, "+1/−1": 0.65}, "r²SCAN+rVV10": {"+3/+1": -0.16, "+1/−1": 0.64}, "PBEsol": {"+3/+1": -0.2, "+1/−1": 0.59}, "HSE06": {"+3/+1": 0.12, "+1/−1": 0.97}, "DD-PBE0": {"+3/+1": 0.15, "+1/−1": 0.94}}, "methods_agree_on": {"the_stablest_charge": true, "the_sign_from_its_crystal": true, "the_sign_from_the_free_atom": true}, "by_charge": {"−1": {"mean_from_its_crystal_eV": {"r²SCAN": 0.05, "r²SCAN+rVV10": 0.04, "PBEsol": 0.1}, "mean_from_the_free_atom_eV": {"r²SCAN": -3.37, "r²SCAN+rVV10": -3.78, "PBEsol": -3.63, "HSE06": -2.8, "DD-PBE0": -2.87}, "r²SCAN_lowest_sites": {"cell 1": {"from_its_crystal_eV": 0.06, "charge_correction_in_that_eV": 0.08, "film's_bonds_changed": {"broken": {"As–Se": 4}, "made": {"As–As": 1}}, "neighbours_Å": "Se 2.43, Se 2.44", "guest's_Bader_charge_e": -0.03, "cell's_moment_μB": 0, "atoms_within_3.6_Å_of_the_guest_xyz": "Se -1.17 -0.29 -2.11; Se 0.71 0.09 2.33; As -1.04 -1.46 2.58; As 1.52 2.76 0.06; As -3.12 -1.36 0.22"}, "cell 2": {"from_its_crystal_eV": 0.05, "charge_correction_in_that_eV": 0.11, "film's_bonds_changed": {"broken": {"As–Se": 3}, "made": {"As–As": 1}}, "neighbours_Å": "Se 2.42, Se 2.45, Se 2.95, As 3.09", "guest's_Bader_charge_e": 0.01, "cell's_moment_μB": 0, "atoms_within_3.6_Å_of_the_guest_xyz": "Se 1.92 -0.50 -1.37; Se -2.13 0.02 1.21; Se 1.44 -1.52 2.08; As 1.03 2.50 1.49; Se -2.40 -1.26 -2.00; Se -0.43 2.69 -2.35"}}}, "0": {"mean_from_its_crystal_eV": {"r²SCAN": 0.51, "r²SCAN+rVV10": 0.49, "PBEsol": 0.48}, "mean_from_the_free_atom_eV": {"r²SCAN": -2.92, "r²SCAN+rVV10": -3.33, "PBEsol": -3.25, "HSE06": -2.34, "DD-PBE0": -2.38}, "r²SCAN_lowest_sites": {"cell 1": {"from_its_crystal_eV": 0.58, "film's_bonds_changed": {"broken": {"As–Se": 2}}, "neighbours_Å": "Se 2.47, Se 2.47, As 2.59, As 2.63", "guest's_Bader_charge_e": -0.06, "cell's_moment_μB": 1.0, "guest's_Hirshfeld_moment_μB": 0.14, "atoms_within_3.6_Å_of_the_guest_xyz": "Se -1.71 0.26 1.76; Se 0.64 -1.57 -1.79; As -0.11 2.20 -1.35; As 1.86 1.01 1.57; Se -2.21 1.55 -2.34"}, "cell 2": {"from_its_crystal_eV": 0.44, "film's_bonds_changed": {"broken": {"As–Se": 1}, "made": {"As–Se": 1}}, "neighbours_Å": "Se 2.42, Se 2.46, Se 2.92", "guest's_Bader_charge_e": 0.02, "cell's_moment_μB": 1.0, "guest's_Hirshfeld_moment_μB": 0.01, "atoms_within_3.6_Å_of_the_guest_xyz": "Se 1.92 -0.40 -1.42; Se -1.93 0.13 1.52; Se 1.18 -1.35 2.31; As 1.18 2.50 1.77; Se -2.53 -1.24 -1.76; As -0.45 -2.20 -2.59; Se -0.41 2.70 -2.21; As -0.42 0.09 3.54; Se 0.33 -3.51 -0.71"}}}, "+1": {"mean_from_its_crystal_eV": {"r²SCAN": 0.28, "r²SCAN+rVV10": 0.27, "PBEsol": 0.15}, "mean_from_the_free_atom_eV": {"r²SCAN": -3.15, "r²SCAN+rVV10": -3.55, "PBEsol": -3.59, "HSE06": -2.73, "DD-PBE0": -2.75}, "r²SCAN_lowest_sites": {"cell 1": {"from_its_crystal_eV": 0.29, "charge_correction_in_that_eV": 0.1, "film's_bonds_changed": "none", "neighbours_Å": "Se 2.44, Se 2.44", "guest's_Bader_charge_e": 0.02, "cell's_moment_μB": 0, "atoms_within_3.6_Å_of_the_guest_xyz": "Se -1.29 -0.26 -2.05; Se 0.39 0.39 2.38; As -1.19 -1.53 2.65; Se 3.12 -0.48 -1.07; As 1.62 2.99 0.63; As -3.23 -1.25 0.13; Se 0.90 -3.01 -1.59; Se 0.03 3.35 -1.15"}, "cell 2": {"from_its_crystal_eV": 0.26, "charge_correction_in_that_eV": 0.1, "film's_bonds_changed": "none", "neighbours_Å": "Se 2.46, Se 2.46, As 2.80, Se 3.00", "guest's_Bader_charge_e": 0.04, "cell's_moment_μB": 0, "atoms_within_3.6_Å_of_the_guest_xyz": "Se -0.29 -1.29 -2.07; Se 0.18 0.84 2.31; As 0.41 2.44 -1.31; Se 0.53 -2.54 1.51; Se 2.62 1.43 -1.28; Se -3.02 1.18 0.47; As -2.51 -1.75 -1.36"}}}, "+3": {"mean_from_its_crystal_eV": {"r²SCAN": 2.11, "r²SCAN+rVV10": 2.1, "PBEsol": 1.78}, "mean_from_the_free_atom_eV": {"r²SCAN": -1.32, "r²SCAN+rVV10": -1.72, "PBEsol": -1.95, "HSE06": -0.98, "DD-PBE0": -1.04}, "r²SCAN_lowest_sites": {"cell 1": {"from_its_crystal_eV": 2.29, "charge_correction_in_that_eV": 0.83, "film's_bonds_changed": {"broken": {"As–As": 1}, "made": {"As–Se": 3}}, "neighbours_Å": "Se 2.44, Se 2.44", "guest's_Bader_charge_e": 0.03, "cell's_moment_μB": 0, "atoms_within_3.6_Å_of_the_guest_xyz": "Se -1.46 -0.33 -1.93; Se 0.37 0.38 2.39; Se 2.96 -0.47 -1.01; As -1.20 -1.50 2.66; Se 0.86 -3.01 -1.57; As -3.26 -1.34 0.27; As 1.47 3.10 0.91"}, "cell 2": {"from_its_crystal_eV": 1.94, "charge_correction_in_that_eV": 0.79, "film's_bonds_changed": {"broken": {"As–Se": 1}, "made": {"As–Se": 3}}, "neighbours_Å": "Se 2.41, Se 2.43, Se 3.02", "guest's_Bader_charge_e": 0.03, "cell's_moment_μB": 0, "atoms_within_3.6_Å_of_the_guest_xyz": "Se 0.33 1.91 -1.44; Se -0.28 -2.00 1.34; Se -0.31 -1.98 -2.25; As 0.86 -3.20 -0.54"}}}}, "charges_with_no_value": {"+2": "In r²SCAN a hole lies in the film, or in a new bond between its anions, in most or all of the cells."}, "doubts": ["Some of these results are doubtful; see the notes after them."], "notes_on_the_results": {"doubts": ["No lower charge than the stablest was tried.", "At charge −1 in cell 1, the guest binds to or undoes a flaw of the cell's own (As with 4 bonds, Se with 3 bonds), which may hold some of the charge, and may be rarer in a real film.", "At charge −1 in cell 2, the guest binds to or undoes a flaw of the cell's own (Se with 1 bonds, Se with 3 bonds), which may hold some of the charge, and may be rarer in a real film.", "At charge 0 in cell 1, the guest binds to or undoes a flaw of the cell's own (Se with 3 bonds), which may hold some of the charge, and may be rarer in a real film.", "At charge 0 in cell 2, in PBEsol, an electron lies in the film, away from the guest.", "At charge 0 in cell 2, in r²SCAN, r²SCAN+rVV10, HSE06 and DD-PBE0, much of the spin lies in the film, away from the guest.", "At charge 0 in cell 2, the guest binds to or undoes a flaw of the cell's own (Se with 1 bonds, Se with 3 bonds), which may hold some of the charge, and may be rarer in a real film.", "At charge +1 in cell 1, the guest binds to or undoes a flaw of the cell's own (As with 4 bonds), which may hold some of the charge, and may be rarer in a real film.", "At charge +1 in cell 2, the guest binds to or undoes a flaw of the cell's own (Se with 1 bonds), which may hold some of the charge, and may be rarer in a real film.", "At charge +3 in cell 1, the guest binds to or undoes a flaw of the cell's own (As with 4 bonds), which may hold some of the charge, and may be rarer in a real film.", "At charge +3 in cell 2, the guest binds to or undoes a flaw of the cell's own (Se with 1 bonds), which may hold some of the charge, and may be rarer in a real film."]}, "run_times": ["the guest's starting places, by geometry alone, 2 runs: 10 s each on 4 vCPUs (AMD EPYC).", "relaxations with a learned potential, and not DFT, 20 runs (106 atoms): 4 to 20 s each on one shared H100.", "relaxations at each charge, in r²SCAN at the searches' cutoff, in our DFT code, 2 runs (106 atoms): 122 to 141 s each on one H200.", "single points in r²SCAN, then r²SCAN+rVV10, then PBEsol, with the search for lower states, in our DFT code, 10 runs (105 to 106 atoms): 141 to 584 s each on 8 vCPUs (AMD EPYC).", "single points in HSE06, then DD-PBE0, with the search for lower states, in our DFT code, 10 runs (105 to 106 atoms): 23 to 62 s each on one H200.", "relaxations of the film with the guest taken out, in r²SCAN at the searches' cutoff, in our DFT code, 2 runs (105 atoms): 335 to 387 s each on 4 vCPUs (AMD EPYC).", "the free atom in r²SCAN, in our DFT code (1 atoms): 26 s on 8 vCPUs (AMD EPYC).", "the free atom in r²SCAN+rVV10, in our DFT code (1 atoms): 33 s on 8 vCPUs (AMD EPYC).", "the free atom in PBEsol, in our DFT code (1 atoms): 16 s on 8 vCPUs (AMD EPYC).", "the free atom in HSE06, in our DFT code (1 atoms): 22 s on 8 vCPUs (AMD EPYC).", "the free atom in DD-PBE0, in our DFT code (1 atoms): 22 s on 8 vCPUs (AMD EPYC).", "the guest's own crystal, relaxed in r²SCAN, in our DFT code (1 atoms): 10 s on 8 vCPUs (AMD EPYC).", "the guest's own crystal, relaxed in r²SCAN+rVV10, in our DFT code (1 atoms): 11 s on 8 vCPUs (AMD EPYC).", "the guest's own crystal, relaxed in PBEsol, in our DFT code (1 atoms): 8 s on 8 vCPUs (AMD EPYC)."]}